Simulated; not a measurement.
{"formula": "Sr2Zr3O8", "space_group": "C2/m", "property": "point defect", "of": {"defect": "Sr vacancy"}, "method": {"name": "HSE06 supercell at one k-point, with the atoms held where r²SCAN left them after a search in PBEsol, and corrected for its size", "program": "VASP 6.6.1, with our DFT code for the band gap and the permittivities, and pydefect 0.10.1 for the correction", "known_error": "This sort of defect wasn't checked systematically, but donors' levels deeper than 0.1 eV were 0.3 eV from measured ones on average, and anion vacancies' 0.5 eV; it binds localised holes less deeply than our study in r²SCAN, by up to 2 eV in the widest gaps."}, "notes": ["Charges from +4 to −2 were calculated, in a supercell of 65 atoms whose images lie 10.0 Å apart. There, at one mean-value k-point, away from Γ, VASP relaxed 46 defect structures with PBEsol, and then, with r²SCAN, the best at each charge that the defect held. A relaxation stops, often at its first step in the second functional, once it is predicted to gain under 4 meV more in the first or 8 meV in the second, and that gain is counted. One that runs out of steps may have up to 50 meV left. The size correction (after Kumagai and Oba) uses a static permittivity of 9.8 to 19.8 by axis.", "At a charge of 0 or above, the vacancy's holes can bond the anions around it in many ways. So further starting structures brought those anions together, or moved one towards the empty site. The most promising new structures, if any, were also relaxed in r²SCAN, and count where it finds them clearly lower. A still lower one isn't ruled out.", "Only the nearest neighbours are listed, so longer bonds may be left out.", "The remaining notes are on the crystal's structure and ground state.", "The gap in r²SCAN is typically 20 to 30% too narrow, by our tests."], "caution": "Some of these results are doubtful; see the notes after them.", "values": {"host_band_gap_eV": 5.5, "stable_charges": null, "transition_levels": [{"charges": "+3/-2", "above_valence_band_eV": null, "below_conduction_band_eV": null}]}, "structure": {"cell": {"a": 11.857, "b": 6.581, "c": 5.492, "beta": 110.93}, "sites": [["Sr", "4i", 0.2801, 0, 0.842], ["Zr", "2a", 0, 0, 0], ["Zr", "4h", 0, 0.2631, 0.5], ["O", "4i", 0.0966, 0, 0.4079], ["O", "4i", 0.3972, 0, 0.5465], ["O", "8j", 0.1037, 0.2163, 0.8916]], "relaxed_in": "r²SCAN", "starting_structure": "a guess, made by putting other elements into a structure that a learned potential had relaxed, and scaling its cell"}, "ground_state": {"method": "r²SCAN", "program": "our DFT code", "energy_above_hull_meV_per_atom": 62, "magnetic_order": "none"}, "notes_on_the_results": {"notes": ["VASP then ran HSE06 on seven of the defect's structures and on the perfect cell, with the atoms held. Those are the states that were stable in r²SCAN or might become so, and the hybrid hasn't tested any other charge. The valence-band top is the perfect cell's highest level, moved by r²SCAN's step from its k-point to the true top, and the gap of 5.5 eV is HSE06's by our DFT code.", "The study in r²SCAN has these doubts. The closed shell at a charge of +2 came out unstable beside a stable open one, from whose structure it wasn't started. So a lower form or spin of it may have been missed, and its energy and levels aren't settled. With the Fermi level at the valence-band top, Zr on Sr's site and a distant vacancy of Zr together cost 2.2 eV less, so there this vacancy may turn into such a pair. By this method a hole also traps itself in the perfect crystal, by 0.77 eV, so no more than the rest of its depth binds it to the defect. The hybrid ran only on its structures, so a level beside a charge of +2 isn't settled here either.", "As the Fermi level rises through the gap, the defect's charge seems to go from +3 to −2. (+3/−2) isn't settled, and came out 1.34 eV above the valence-band top and 4.17 eV below the conduction-band bottom. It takes more than one electron at once (negative U), and there the charge +2 lies 0.11 eV higher, +1 lies 0.23 eV higher, 0 lies 0.28 eV higher and −1 lies 0.11 eV higher.", "Counting from the valence-band top, the study from r²SCAN's energies, in the same gap, has (+3/−1) at 1.21 eV; (−1/−2) at 1.54 eV. That study's energy at a charge of −1 isn't plain r²SCAN's, whose self-interaction tends to spread a carrier. The trapped hole's energy is taken from its orbital, as calculated in the same structure without that carrier. Not all of that study's levels are settled.", "At a charge of −2, its 6 nearest O (at first 2.47 to 2.62 Å away) move about 0.15 Å outwards. At a charge of +3, with one unpaired electron and 95% of the atoms' spin on three O, one O atom nearby moves 2.5 Å, into the empty site, and then has 2 O at 1.36 Å.", "At a charge of +1, HSE06 leaves a force of 1.3 eV/Å, net of any in the perfect cell, on an atom of a localised state that misses being stable by 0.23 eV, so that state might gain up to some tenths of an eV by relaxing. With self-interaction taken out, the study in r²SCAN traps a hole 1.54 eV from the valence-band top, at a charge of −1. Methods can differ by half an eV or more on such a carrier, even on one structure.", "HSE06 often makes so wide a gap too narrow, by a few tenths of an eV or, in the widest, by over 2 eV, so levels may lie further from one edge or both than is given, and one just inside the true gap may be missed."]}, "run_times": {"this_property": ["Our DFT code, r²SCAN single point (13 atoms, 48 k-points): 6 s on 4 vCPUs (AMD EPYC).", "Our DFT code, HSE06 single point with band energies (13 atoms, 30 k-points, bands at 6 k-points): 82 s on 16 vCPUs (AMD EPYC).", "Our DFT code, r²SCAN single point with band energies (13 atoms, 100 k-points, bands at 4 k-points): 10 s on 4 vCPUs (AMD EPYC).", "Our DFT code, r²SCAN DFPT Γ-point phonons, permittivity and Born charges with their ground state (13 atoms, 48 k-points, further k-points of its own for the field's response): 20 s on 16 vCPUs (AMD EPYC).", "pydefect, finite-size charge corrections, 59 runs: 2 to 4 s each on 4 vCPUs (AMD EPYC), summing to 2.4 min.", "Its runs, timed or not, include those on the perfect crystal, and the semilocal search for the defect's structures."]}}